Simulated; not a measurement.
{"formula": "PdPt5Ga2", "space_group": "Pbam", "property": "electric field gradients and quadrupole couplings", "method": {"name": "r²SCAN", "program": "our DFT code", "known_error": "These runs use's own PAW data, which differ from the ground state's."}, "notes": ["The gradients are for atoms at rest. Vzz is the tensor's principal value of largest size. A coupling is the size of eQVzz/h, for the isotope's tabulated quadrupole moment Q (Stone, IAEA, INDC(NDS)-0833, 2021). A site's number counts its element's sites in the structure's order.", "Spin–orbit coupling is left out, which can move the gradients at and beside Pt. In our tests it moved some heavy elements' by next to nothing, and Bi's in Bi₂Se₃ by over half."], "caution": "Some of these results are doubtful; see the notes after them.", "structure": {"cell": {"a": 5.511, "b": 11.029, "c": 3.916}, "sites": [["Pd", "2a", 0, 0, 0], ["Pt", "2c", 0, 0.5, 0], ["Pt", "4g", 0.0048, 0.2511, 0], ["Pt", "4h", 0.2498, 0.6255, 0.5], ["Ga", "4h", 0.2469, 0.8763, 0.5]], "relaxed_in": "r²SCAN", "starting_structure": "a calculated one from the Alexandria database"}, "values": {"sites": {"Pd": {"Vzz_1e21_V_per_m2": -5.11, "asymmetry": 0.14, "isotope": "105Pd", "quadrupole_coupling_size_MHz": 81.6, "highest_NQR_line_MHz": 24.4}, "Pt1": {"Vzz_1e21_V_per_m2": -14.0, "asymmetry": 0.0, "Vzz_axis": "at 44° to its shortest bond (to Pt)"}, "Pt2": {"Vzz_1e21_V_per_m2": -14.4, "asymmetry": 0.02, "Vzz_axis": "at 45° to its shortest bond (to Pt)"}, "Pt3": {"Vzz_1e21_V_per_m2": -15.0, "asymmetry": 0.09, "Vzz_axis": "along c"}, "Ga": {"Vzz_1e21_V_per_m2": 0.21, "asymmetry": 0.96, "isotope": "69Ga", "quadrupole_coupling_size_MHz": 0.889, "highest_NQR_line_MHz": 0.508}}}, "ground_state": {"method": "r²SCAN", "program": "our DFT code", "energy_above_hull_meV_per_atom": 27, "magnetic_order": "none"}, "notes_on_the_results": {"notes": ["By Löwdin's projections in our DFT code, Pt1's d orbitals hold 8.95 electrons, and dxy + dx²−y² − (dxz + dyz)/2 − dz² is +0.05, with z along the axis of Vzz; Pt2's d orbitals hold 8.94 electrons, and dxy + dx²−y² − (dxz + dyz)/2 − dz² is +0.06, with z along the axis of Vzz; Pt3's d orbitals hold 8.96 electrons, and dxy + dx²−y² − (dxz + dyz)/2 − dz² is +0.05, with z along the axis of Vzz. These counts move charge from anions to cations, so they compare only between sites with like neighbours, and to about 0.03 electron. A positive imbalance makes Vzz more positive, but uneven p orbitals, which aren't counted, often outweigh it.", "The gradient at Pd, Pt1, Pt2 and Pt3 is what is left of large parts that cancel. In our repeats of gradients over 0.3 × 10²¹ V/m² that passed our other checks, our DFT code's and VASP's sizes differed by over a quarter at 3 of 36 sites of Pd.", "At Pd and Ga, a coarser mesh of k-points may change the gradient by up to a quarter, or by 0.04 × 10²¹ V/m² where it is small.", "We haven't compared a gradient at Pt1, Pt2 and Pt3 with measurement, so the known error doesn't cover it.", "Where the asymmetry is near 1, Vzz's sign and axis say little."]}, "run_times": {"this_property": ["Our DFT code, r²SCAN single point with electric field gradients (16 atoms, 800 k-points): 2.4 min on 4 vCPUs (Intel Xeon).", "Our DFT code, r²SCAN single point with electric field gradients on a coarser k-mesh as a check (16 atoms, 378 k-points): 47 s on 4 vCPUs (Intel Xeon).", "Our DFT code, r²SCAN single point (16 atoms, 378 k-points): 46 s on 16 vCPUs (Intel Xeon).", "Together these used 25 vCPU-minutes."]}}